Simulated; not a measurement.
{"formula": "MgGa2Se2S2", "space_group": "R-3m", "property": "point defect", "of": {"defect": "Se on S's site"}, "method": {"name": "r²SCAN+rVV10 supercell at one k-point, searched from several starting structures in PBEsol, corrected for its size, and set against HSE06's band edges", "program": "VASP 6.6.1, with our DFT code for the band edges and the permittivity, and pydefect 0.10.1 for the correction", "known_error": "This sort of defect wasn't checked systematically, but donors' levels deeper than 0.1 eV were 0.4 eV from measured ones on average, and anion vacancies' 0.6 eV, and localised holes were up to 0.8 eV too deep; formation energies were 0.5 eV off for Schottky and Frenkel pairs, nearly all in halides, and a like calculation of neutral oxygen vacancies was 0.8 eV off."}, "notes": ["Charges from +2 to −2 were calculated, in a supercell of 49 atoms whose images lie 10.1 Å apart. There, at one mean-value k-point, away from Γ, VASP relaxed 15 defect structures with PBEsol, and then, with r²SCAN+rVV10, the best at each charge that the defect held. A relaxation stops, often at its first step in the second functional, once it is predicted to gain under 4 meV more in the first or 8 meV in the second, and that gain is counted. One that runs out of steps may have up to 50 meV left. The size correction (after Kumagai and Oba) uses a static permittivity of 6.6 to 10.4 by axis.", "An electron that might trap itself beside it wasn't sought. Only the nearest neighbours are listed, so longer bonds may be left out.", "The remaining notes are on the crystal's structure and ground state.", "The gap in r²SCAN+rVV10 is typically 20 to 30% too narrow, by our tests."], "caution": "Some of these results are doubtful; see the notes after them.", "structure": {"cell": {"a": 3.806, "c": 37.604}, "sites": [["Mg", "3a", 0, 0, 0], ["Ga", "6c", 0, 0, 0.2401], ["Se", "6c", 0, 0, 0.1227], ["S", "6c", 0, 0, 0.2982]], "relaxed_in": "r²SCAN+rVV10", "starting_structure": "a calculated one, made by putting other elements into a structure from the Materials Project or the Crystallography Open Database and relaxing it with the learned potential PET-OMat"}, "values": {"host_band_gap_eV": 2.38, "stable_charges": [1, 0], "transition_levels": [{"charges": "+1/0", "above_valence_band_eV": 0.39, "below_conduction_band_eV": 1.99, "kind": "hole localised at the defect"}], "formation_energy_with_fermi_level_at_valence_band_top_eV": {"+1": -0.35, "0": 0.04}, "formation_energy_with_fermi_level_in_mid_gap_eV": 0.04, "growth_for_these_energies": {"favours_the_defect": "most", "chemical_potentials_from_elements_at_0_K_eV": {"Se": -0.01, "S": -0.41}, "in_equilibrium_with": ["solid MgGa₂Se₄ (structure by analogy)"]}, "opposite_growth": {"chemical_potentials_from_elements_at_0_K_eV": {"Se": 0.0, "S": -0.17}, "in_equilibrium_with": ["solid MgGa₂S₄ from the Materials Project"], "adds_to_formation_energy_eV": 0.23}, "unpaired_electrons": {"+1": 1, "0": 0}}, "ground_state": {"method": "r²SCAN+rVV10", "program": "our DFT code", "energy_above_hull_meV_per_atom": 0, "magnetic_order": "none"}, "notes_on_the_results": {"notes": ["Aligned by the mean electrostatic potential, HSE06's valence-band top lies 0.36 eV below r²SCAN+rVV10's, and its conduction-band bottom 0.21 eV above r²SCAN+rVV10's, whose gap is 1.81 eV with the supercell's settings. Unless it is said below, a deep level stays put while those edges move, so its depth changes by that edge's shift.", "At the level (+1/0) the hole is localised on a single Se (one with 1 Ga and 3 Mg neighbours). Its energy is taken from the orbital that it empties, in the distorted cell with that orbital filled, since r²SCAN would spread it out, and moves with the valence-band top from r²SCAN to HSE06. In our tests holes that spread this far over their neighbours came out 0.2 to 0.3 eV too deep in a cell of the usual size.", "At a charge of 0, it has 1 Ga at 2.29 Å and 3 Mg at 2.65 Å, where S had 1 Ga at 2.18 Å and 3 Mg at 2.56 Å. At a charge of +1 the defect has the localised hole. 49% of its orbital is on one Se, with 23% in all on three S nearby. The Se's bond to Ga, of 2.29 Å, lengthens by 0.06 Å, and its 3 bonds to Mg, of 2.65 Å, lengthen by between 0.06 and 0.26 Å.", "The following capture's numbers are only for information, and aren't settled, since the carrier is loosely trapped, and in GaN such a one's emission came out 0.8 eV too low. At a charge of +1 the defect can capture an electron from the conduction-band bottom, which frees 1.99 eV. The atoms then move, by 2.4 amu^½ Å in mass-weighted distance, and give 0.42 eV to phonons, so the emission peaks at 1.56 eV. Of that relaxation, 0.13 eV is the correction for the cell's size, mostly for the ions' polarisation beyond it. The motion and its forces are only those within the cell. By the forces that set off that motion, the phonons' mean energy is 30 meV, and so the Huang–Rhys factor is 14. That makes the band 0.27 eV wide at half its height in the cold, and 0.37 eV at 300 K. The two states' parabolas cross 1.4 eV up, which is the classical barrier to capture without light. Any error in HSE06's gap passes into these energies.", "With the Fermi level less than 0.35 eV above the valence-band top its energy is below zero, so it would form until it had pushed the Fermi level back."]}, "run_times": {"this_property": ["Our DFT code, r²SCAN single point, 2 runs (7 atoms): 6 s (100 k-points) and 8 s (256 k-points) on 4 vCPUs (AMD EPYC).", "Our DFT code, r²SCAN single point with band energies, 2 runs (7 atoms, 100 k-points): 6 s (bands at 3 k-points) and 10 s (bands at 59 k-points) on 4 vCPUs (AMD EPYC).", "Our DFT code, HSE06 single point with band energies (7 atoms, 100 k-points, bands at 2 k-points): 6.7 min on 16 vCPUs (AMD EPYC).", "Our DFT code, r²SCAN single point with band energies (7 atoms, 128 k-points, bands at 4 k-points): 10 s on 4 vCPUs (Intel Xeon).", "Our DFT code, r²SCAN DFPT Γ-point phonons, permittivity and Born charges with their ground state (7 atoms, 98 k-points, further k-points of its own for the field's response): 14 s on 16 vCPUs (AMD EPYC).", "pydefect, finite-size charge corrections, 21 runs: 2 to 4 s each on 4 vCPUs, summing to 53 s.", "Its runs, timed or not, include those on the perfect crystal, and any on an element, but not those behind its hull of competing phases."]}}